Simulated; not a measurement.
{"formula": "Sn3(P2O7)2", "space_group": "P-1", "property": "band gap under pressure", "method": {"name": "r²SCAN+rVV10, from cells of slightly less and more volume with the shape and atoms relaxed, at 0 K", "program": "dft", "known_error": "In our tests of r²SCAN on nine mostly stiff crystals without moments, the gap's dE/d ln V was on average 1.0 eV from the measured one and its dE/dP 7 meV per GPa, though a soft crystal's error per GPa can be many times that."}, "notes": ["The slopes leave out spin–orbit coupling, which can change them.", "The remaining notes are on the crystal's structure and ground state.", "The gap in r²SCAN+rVV10 is typically 20 to 30% too narrow, by our tests."], "caution": "Some of these results are doubtful; see the notes after them.", "values": {"gap_slope_with_pressure_meV_per_GPa": null, "gap_slope_with_log_volume_eV": null, "least_direct_gap_slope_with_log_volume_eV": null, "hydrostatic_bulk_modulus_GPa": 43.9}, "structure": {"cell": {"a": 5.483, "b": 6.984, "c": 9.005, "alpha": 90.8, "beta": 83.34, "gamma": 68.28}, "sites": [["Sn", "1a", 0, 0, 0], ["Sn", "2i", 0.1545, 0.6077, 0.3292], ["P", "2i", 0.2354, 0.6446, 0.7178], ["P", "2i", 0.3462, 0.3079, 0.9602], ["O", "2i", 0.0742, 0.5802, 0.6139], ["O", "2i", 0.0682, 0.852, 0.7987], ["O", "2i", 0.1938, 0.1801, 0.9073], ["O", "2i", 0.2343, 0.4181, 0.1101], ["O", "2i", 0.3218, 0.4731, 0.8357], ["O", "2i", 0.3558, 0.8135, 0.0604], ["O", "2i", 0.4908, 0.6437, 0.6332]], "relaxed_in": "r²SCAN+rVV10", "starting_structure": "a calculated one from the Alexandria database"}, "ground_state": {"method": "r²SCAN+rVV10", "program": "dft", "energy_above_hull_meV_per_atom": 47, "band_gap_eV": 3.78, "band_gap_with_spin_orbit_eV": 3.79, "magnetic_order": "none"}, "notes_on_the_results": {"notes": ["With 2% less and more volume (steps of 0.02 in ln V), and the shape and atoms relaxed, the pressure changes by +0.94 and −0.81 GPa, which is a bulk modulus of 43.9 GPa. Each 1% of volume changes a by 0.17%, b by 0.38% and c by 0.49%, and the angles too.", "The r²SCAN+rVV10 gap changes by +19 meV when squeezed and by −31 meV when stretched. Those make no single slope. The squeezed side alone gives a dE/d ln V of −0.93 eV and the stretched side −1.54, and neither counts as a result.", "The least direct gap changes by +6 meV when squeezed and by −23 meV when stretched. Those make no single slope. The squeezed side alone gives a dE/d ln V of −0.30 eV and the stretched side −1.17, and neither counts as a result.", "The remaining notes are on the crystal's structure and ground state.", "Another structure of this formula, one from the Materials Project in space group P2_1/c, lies 15 meV per atom below the crystal."]}, "run_times": {"this_property": ["r²SCAN+rVV10 relaxation in a fixed cell, 11 runs (21 atoms, 140 k-points): from 40 s (1 step) to 90 s (7 steps) on 16 vCPUs (Intel Xeon), summing to 12 min.", "r²SCAN+rVV10 single point with band energies, 3 runs (21 atoms, bands at 71 k-points): from 12 s (40 k-points) to 16 s (30 k-points) on 16 vCPUs (Intel Xeon), summing to 43 s.", "Together these used 3.3 vCPU-hours."]}}